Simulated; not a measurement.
{"material": "amorphous C₆₃H₃₇ at 2.652 g/cm³", "family": "covalent amorphous films", "design": {"base": "C", "second": "H", "second_percent": 37, "third": null, "third_percent": 0, "fourth": null, "fourth_percent": 0, "packing": 102}, "nominal_atomic_percent": {"C": 63.0, "H": 37.0}, "method": "One cell of this glass, which learned potentials quenched from the melt and DFT then relaxed. One cell's values scatter about the glass's. Springs hindered gas molecules from forming while it was hot, and where there is Si they also hinder any O from bonding to C or H. The density is an input. So fast a quench leaves far more dangling bonds than a real film has, and the composition may really crystallise or unmix. VASP then calculated the cells in r²SCAN+rVV10 at one k-point, without spin. A cell counts as relaxed if no force is over 0.15 eV/Å. A learned potential proposes how the ions follow a strain or a field, and directions in which it slides are pinned. That can leave one cell's modulus a fifth too high. The moduli are Voigt's averages, an upper bound. Neighbours are counted within 0.4 Å of the sum of their covalent radii but not across four-membered rings, and their means are over the atoms other than hydrogen. The mean bond length averages each kind of bond's median, and leaves out bonds to hydrogen. The formation energy is from the elements' crystals and molecules, whose runs had their own cutoff and k-meshes, with no correction. The electrons' responses are plain r²SCAN's. The spectrum is of independent electrons on a finer mesh, with the empty bands raised by HSE06's shift. The index is at 633 nm, from ε∞ in a finite field, with that spectrum's dispersion. A defect's absorption can pull a cell's index below √ε∞.", "check_against_measurements": {"summary": "Against measurements on deposited films, at their measured densities, this method's mean error, and its root-mean-square error in a change, were: Young's modulus 15% high and 31% (9 cases, and 4 with no value); index 31% high and 76% (10 cases, and 7 with no value); dielectric constant κ 4% low and 23% (13 cases, and 1 with no value). Over amorphous materials of all sorts, they were 1% high and 2% for 50 bond lengths, and 1% high and 13% for 53 coordination numbers. The index did no better than predicting no change. No formation energy or thermal conductivity was compared.", "properties": {"Young's modulus": {"bar": "missed, with an error in a change of 31%, against a bar of 22% and 143% for predicting no change", "least_change_taken_as_resolved": "37%"}, "dielectric constant κ": {"bar": "missed, with an error in a change of 23%, against a bar of 15% and 40% for predicting no change", "least_change_taken_as_resolved": "27%"}, "mean bond length": {"bar": "missed, with an error in a change of 2.7% among films, against a bar of 2% and 22% for predicting no change", "least_change_taken_as_resolved": "4%"}, "mean coordination number": {"bar": "missed, with an error in a change of 13% (15% among films), against a bar of 10% and 69% for predicting no change", "least_change_taken_as_resolved": "17%"}}, "failed": {"refractive index": "an error in a change of 76%, against a bar of 3.5% and 18% for predicting no change"}}, "atoms_in_the_cell": {"C": 85, "H": 50}, "density_g_per_cm3": 2.652, "youngs_modulus_gpa": 496.32, "mean_coordination": 3.765, "mean_bond_length_angstrom": 1.5, "formation_energy_ev_per_atom": 0.279, "pressure_gpa": 31.711, "bulk_modulus_gpa": 306.03, "shear_modulus_gpa": 201.805, "hse06_gap_between_levels_at_gamma_ev": 0.656, "failures": ["It gave no response to a field. Its gap in r²SCAN is under 0.25 eV, which is too narrow for a finite field."], "structure_from_the_learned_potential": {"cubic_cell_side_angstrom": 8.754, "positions_angstrom": {"C": [[8.436, 8.596, 5.446], [4.053, 0.951, 0.206], [2.85, 1.711, 6.09], [2.457, 7.482, 7.757], [0.755, 3.034, 5.097], [1.437, 5.087, 3.779], [6.629, 2.457, 8.336], [3.321, 0.708, 1.529], [5.575, 8.209, 1.082], [8.719, 1.821, 0.52], [3.081, 4.497, 1.053], [6.148, 1.709, 4.55], [4.292, 3.631, 0.969], [2.744, 7.945, 6.395], [6.802, 3.768, 0.197], [2.295, 7.35, 2.492], [2.774, 4.752, 6.591], [5.4, 4.418, 0.226], [6.946, 8.42, 5.744], [5.504, 4.505, 4.439], [0.374, 3.027, 6.565], [7.188, 2.541, 4.37], [8.593, 2.107, 4.161], [6.883, 3.938, 4.348], [8.26, 4.219, 6.812], [7.862, 4.806, 4.081], [7.344, 0.187, 8.135], [5.556, 5.648, 2.436], [4.168, 0.798, 2.75], [5.155, 4.781, 7.471], [7.714, 0.058, 2.976], [8.51, 1.748, 6.807], [8.161, 6.505, 2.228], [3.664, 8.661, 3.873], [5.508, 0.327, 2.298], [5.209, 3.605, 6.669], [2.096, 1.442, 1.55], [0.354, 2.578, 2.804], [4.796, 2.284, 4.663], [2.126, 6.871, 5.512], [2.84, 5.011, 4.206], [4.621, 3.35, 2.406], [8.082, 7.977, 1.787], [6.271, 0.139, 7.018], [3.213, 7.714, 0.107], [3.1, 4.026, 5.297], [8.665, 0.533, 4.097], [5.136, 4.483, 3.02], [1.608, 5.758, 6.44], [7.632, 6.201, 3.588], [6.32, 8.308, 3.357], [7.889, 4.602, 8.226], [5.45, 1.325, 6.661], [0.432, 4.497, 4.663], [5.172, 7.945, 7.358], [6.039, 0.193, 4.656], [4.271, 7.8, 6.123], [4.093, 2.235, 3.306], [4.375, 6.386, 5.602], [4.642, 3.626, 5.305], [0.597, 0.608, 6.33], [3.216, 6.365, 4.65], [5.622, 5.959, 4.864], [1.723, 2.124, 2.67], [5.759, 2.5, 7.2], [7.194, 3.377, 1.572], [1.322, 1.392, 0.345], [2.79, 8.08, 1.376], [5.454, 5.69, 0.96], [0.916, 6.07, 0.149], [1.977, 0.525, 6.263], [8.296, 2.434, 1.615], [7.847, 1.604, 8.154], [4.011, 5.554, 6.886], [7.016, 8.134, 0.619], [4.559, 8.356, 8.665], [2.645, 2.39, 3.635], [4.301, 1.323, 5.698], [0.41, 4.693, 0.23], [6.176, 6.613, 3.512], [3.429, 7.268, 3.472], [2.281, 2.764, 4.999], [1.309, 6.633, 7.635], [0.28, 5.234, 5.993], [4.563, 0.025, 5.053]], "H": [[0.043, 7.598, 5.349], [0.942, 0.329, 3.835], [0.489, 7.244, 7.25], [1.276, 3.126, 7.145], [8.137, 6.865, 4.267], [1.11, 3.969, 8.608], [7.334, 4.054, 6.276], [5.639, 6.978, 7.523], [6.148, 1.888, 0.367], [7.518, 5.624, 8.137], [3.73, 6.263, 7.635], [8.401, 6.106, 5.885], [2.945, 2.325, 6.984], [4.243, 6.851, 2.898], [3.241, 5.325, 1.72], [2.033, 6.368, 2.191], [5.324, 7.309, 1.565], [7.511, 1.011, 2.51], [1.734, 6.209, 0.807], [0.146, 6.734, 0.457], [4.854, 1.615, 0.351], [0.408, 6.172, 2.172], [1.407, 0.429, 8.605], [3.395, 1.324, 8.2], [0.301, 4.451, 1.271], [7.624, 5.885, 1.537], [7.652, 1.748, 6.154], [6.026, 5.412, 7.269], [2.265, 3.899, 1.417], [6.243, 6.232, 0.502], [1.144, 6.112, 3.71], [2.615, 4.059, 7.405], [6.854, 7.354, 5.799], [1.765, 2.089, 8.375], [0.291, 8.288, 1.387], [2.841, 4.901, 0.092], [3.958, 2.807, 0.39], [1.43, 7.806, 2.966], [7.42, 4.215, 2.196], [1.364, 4.705, 2.776], [6.449, 5.95, 5.562], [1.363, 7.29, 4.892], [2.694, 0.309, 4.176], [3.416, 4.73, 3.353], [0.358, 3.643, 2.871], [7.137, 7.169, 0.137], [6.307, 2.956, 2.051], [8.183, 8.372, 7.736], [6.049, 1.245, 2.107], [4.543, 6.204, 0.649]]}}, "structure_relaxed_by_dft": {"cubic_cell_side_angstrom": 8.754, "positions_angstrom": {"C": [[8.438, 8.577, 5.458], [4.08, 0.955, 0.195], [2.852, 1.719, 6.098], [2.412, 7.526, 7.761], [0.754, 3.034, 5.093], [1.431, 5.096, 3.777], [6.636, 2.456, 8.336], [3.353, 0.711, 1.519], [5.581, 8.213, 1.082], [8.739, 1.822, 0.505], [3.079, 4.535, 1.037], [6.154, 1.694, 4.587], [4.263, 3.639, 0.952], [2.739, 7.942, 6.384], [6.801, 3.77, 0.201], [2.284, 7.352, 2.51], [2.772, 4.758, 6.605], [5.39, 4.413, 0.218], [6.948, 8.389, 5.752], [5.491, 4.495, 4.439], [0.379, 3.037, 6.564], [7.186, 2.534, 4.38], [8.595, 2.102, 4.166], [6.877, 3.928, 4.358], [8.266, 4.231, 6.816], [7.856, 4.797, 4.072], [7.356, 0.188, 8.13], [5.544, 5.628, 2.432], [4.171, 0.779, 2.756], [5.163, 4.776, 7.469], [7.717, 0.047, 2.985], [8.516, 1.754, 6.795], [8.154, 6.498, 2.217], [3.664, 8.652, 3.874], [5.512, 0.324, 2.307], [5.204, 3.598, 6.668], [2.094, 1.38, 1.545], [0.363, 2.56, 2.798], [4.793, 2.273, 4.666], [2.128, 6.871, 5.51], [2.834, 5.011, 4.211], [4.607, 3.328, 2.401], [8.079, 7.977, 1.784], [6.282, 0.118, 7.023], [3.19, 7.707, 0.101], [3.094, 4.025, 5.304], [8.669, 0.52, 4.115], [5.104, 4.478, 3.023], [1.607, 5.769, 6.449], [7.621, 6.198, 3.579], [6.32, 8.293, 3.363], [7.887, 4.609, 8.235], [5.473, 1.323, 6.649], [0.427, 4.493, 4.657], [5.179, 7.934, 7.36], [6.038, 0.17, 4.666], [4.269, 7.797, 6.124], [4.096, 2.207, 3.313], [4.374, 6.387, 5.605], [4.632, 3.619, 5.302], [0.608, 0.615, 6.325], [3.216, 6.363, 4.651], [5.617, 5.95, 4.865], [1.727, 2.086, 2.667], [5.756, 2.502, 7.2], [7.205, 3.371, 1.569], [1.348, 1.41, 0.315], [2.765, 8.121, 1.387], [5.444, 5.688, 0.949], [0.904, 6.083, 0.153], [1.981, 0.525, 6.273], [8.315, 2.437, 1.595], [7.857, 1.604, 8.143], [4.015, 5.56, 6.894], [7.02, 8.137, 0.622], [4.554, 8.354, 8.665], [2.653, 2.381, 3.625], [4.292, 1.315, 5.697], [0.408, 4.704, 0.237], [6.171, 6.607, 3.521], [3.423, 7.261, 3.47], [2.285, 2.765, 5.003], [1.263, 6.652, 7.627], [0.273, 5.238, 5.99], [4.559, 0.02, 5.055]], "H": [[0.051, 7.582, 5.36], [0.947, 0.32, 3.856], [0.42, 7.222, 7.237], [1.276, 3.133, 7.147], [8.131, 6.871, 4.248], [1.116, 3.991, 8.607], [7.34, 4.068, 6.283], [5.626, 6.965, 7.539], [6.164, 1.883, 0.374], [7.507, 5.632, 8.143], [3.763, 6.261, 7.65], [8.394, 6.114, 5.88], [2.969, 2.344, 6.986], [4.233, 6.857, 2.89], [3.258, 5.339, 1.728], [2.033, 6.375, 2.18], [5.35, 7.309, 1.559], [7.507, 1.002, 2.543], [1.748, 6.202, 0.781], [0.153, 6.749, 0.49], [4.885, 1.612, 0.371], [0.407, 6.181, 2.181], [1.426, 0.488, 8.507], [3.403, 1.345, 8.215], [0.3, 4.464, 1.278], [7.628, 5.873, 1.522], [7.663, 1.763, 6.14], [6.041, 5.401, 7.267], [2.238, 3.954, 1.378], [6.247, 6.216, 0.497], [1.138, 6.117, 3.719], [2.613, 4.065, 7.421], [6.851, 7.321, 5.808], [1.805, 2.163, 8.407], [0.285, 8.29, 1.38], [2.87, 4.971, 0.082], [3.927, 2.821, 0.361], [1.408, 7.773, 2.985], [7.445, 4.21, 2.19], [1.359, 4.722, 2.768], [6.443, 5.924, 5.569], [1.369, 7.293, 4.891], [2.695, 0.287, 4.197], [3.387, 4.737, 3.346], [0.373, 3.624, 2.892], [7.127, 7.173, 0.133], [6.324, 2.954, 2.063], [8.202, 8.377, 7.741], [6.036, 1.257, 2.134], [4.532, 6.206, 0.644]]}}, "run_times": ["melt and quenches on learned NEPs in LAMMPS, and an anneal on PET-MAD-S 1.6, 6 runs (135 to 136 atoms): 7,649 to 9,229 s each on 4 vCPUs (AMD EPYC).", "r²SCAN+rVV10 relaxation in VASP, 6 runs (135 to 136 atoms): 283 to 5,090 s each on 16 vCPUs (AMD EPYC, Intel Xeon).", "r²SCAN response to a field in VASP, with no result, 3 runs: 44 to 219 s each on 16 vCPUs (AMD EPYC, Intel Xeon).", "r²SCAN+rVV10 elastic constants in VASP, 6 runs (135 to 136 atoms): 622 to 1,394 s each on 16 vCPUs (AMD EPYC, Intel Xeon).", "HSE06 levels in VASP, 4 runs (135 atoms): 87 to 355 s each on 16 vCPUs (AMD EPYC, Intel Xeon).", "r²SCAN optical spectrum in VASP, 4 runs (135 atoms): 250 to 771 s each on 16 vCPUs (AMD EPYC, Intel Xeon).", "r²SCAN response to a field in VASP (135 atoms): 1,487 s on 16 vCPUs (AMD EPYC).", "r²SCAN+rVV10 force constants in VASP (135 atoms): 850 s on 16 vCPUs (AMD EPYC)."]}